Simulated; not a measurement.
{"formula": "Zr2Pt2AlBi", "space_group": "I-42d", "property": "effective masses", "method": {"name": "r²SCAN without spin–orbit coupling or phonons, as the bare bands' conductivity masses, averaged over each edge's carriers at 300 K", "program": "The DFT code and BoltzTraP2 26.3.1", "known_error": "In our tests against HSE06 with spin–orbit coupling, r²SCAN's mean masses were 8% off for the electrons of 12 semiconductors and 13% off for the holes of nine, which were mostly too light."}, "notes": ["A carrier's mass is the harmonic mean over directions.", "The distance to the next band is the least at one k-point, among the states within 0.1 eV of the edge.", "Spin–orbit coupling on its heavy atoms can change the masses markedly.", "Spin–orbit coupling splits a degenerate valence top, and can make the holes' density-of-states mass lighter.", "The remaining notes are on the crystal's structure and ground state.", "In an intermetallic compound, boride, carbide or silicide of a transition metal, the gap in r²SCAN can be too wide as well as too narrow.", "With spin–orbit coupling a gap in r²SCAN is usually too narrow, so it needn't be nearer the real one than the gap without."], "values": {"electron_mass_mₑ": 0.85, "electron_masses_by_direction_mₑ": {"in the ab plane": 0.76, "along c": 1.1}, "electron_density_of_states_mass_mₑ": 0.89, "effective_density_of_conduction_states_at_300_K_per_cm3": 2.1e+19, "conduction_bottom_at": "Γ", "distance_to_the_next_conduction_band_eV": 0.06, "hole_mass_mₑ": 1.8, "hole_masses_by_direction_mₑ": {"in the ab plane": 1.6, "along c": 2.4}, "hole_density_of_states_mass_mₑ": 5.4, "effective_density_of_valence_states_at_300_K_per_cm3": 3.1e+20, "valence_top_at": "Γ", "distance_to_the_next_valence_band_eV": 0.0}, "structure": {"cell": {"a": 6.366, "c": 12.704}, "sites": [["Zr", "8c", 0, 0, 0.2454], ["Pt", "8d", 0.2289, 0.25, 0.125], ["Al", "4a", 0, 0, 0], ["Bi", "4b", 0, 0, 0.5]], "relaxed_in": "r²SCAN", "starting_structure": "a calculated one from the Open Quantum Materials Database"}, "ground_state": {"method": "r²SCAN", "program": "dft", "energy_above_hull_meV_per_atom": 0, "magnetic_order": "none"}, "notes_on_the_results": {"notes": ["Two bands meet at the valence top."]}, "run_times": {"this_property": ["r²SCAN single point with band energies, 2 runs (12 atoms, 32 k-points): 12 s (bands at 1 k-point) and 19 s (bands at 27 k-points) on 4 vCPUs (AMD EPYC).", "r²SCAN single point with band energies, 5 runs (12 atoms, 32 k-points): from 19 s (bands at 149 k-points) to 43 s (bands at 320 k-points) on 16 vCPUs (AMD EPYC), summing to 2.6 min.", "BoltzTraP2, band interpolation and Boltzmann transport (12 atoms, 11 bands, 552 irreducible k-points): 15 s on 4 vCPUs (AMD EPYC).", "Together these used 45 vCPU-minutes."]}}